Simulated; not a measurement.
{"formula": "Sr5Si2As6", "space_group": "Pbam", "property": "spin–orbit splittings at the band edges", "method": {"name": "r²SCAN with spin–orbit coupling", "program": "dft", "known_error": "In our tests on 11 semiconductors with no atom heavier than tellurium, r²SCAN's split-off energies were typically 5% under the measured ones (in Carrier and Wei, arXiv:cond-mat/0403409), while its gaps are usually too narrow, and its spin splittings have had only one test against measurement (Sakano et al., arXiv:1205.3005)."}, "notes": ["The bands, and so the gap, were made self-consistent with spin–orbit coupling, with no atom moved.", "The crystal has an inversion, which with time reversal keeps every level twofold, so no band's spins are split.", "Coordinates of k are in the reciprocal axes of the conventional cell."], "caution": "The crystal's structure or ground state is in some doubt; see the notes after the results.", "structure": {"cell": {"a": 12.245, "b": 13.937, "c": 4.076}, "sites": [["Sr", "2a", 0, 0, 0], ["Sr", "4g", 0.1207, 0.2369, 0], ["Sr", "4g", 0.125, 0.5703, 0], ["Si", "4h", 0.2212, 0.9009, 0.5], ["As", "4g", 0.143, 0.8161, 0], ["As", "4h", 0.0866, 0.3958, 0.5], ["As", "4h", 0.1766, 0.0677, 0.5]], "relaxed_in": "r²SCAN+rVV10", "starting_structure": "a guess, made by putting other elements into another crystal's structure, and relaxing or resizing it with learned potentials"}, "values": {"r²SCAN_gap_without_the_coupling_eV": 0.29, "r²SCAN_gap_with_the_coupling_eV": 0.28, "valence_top_at": "near k = (0.21, 0.37, 0)", "conduction_bottom_at": "Γ", "valence_spin_splitting_meV": 0, "valence_spin_splitting_coefficient_α_eV_Å": 0, "conduction_spin_splitting_meV": 0, "conduction_spin_splitting_coefficient_α_eV_Å": 0}, "ground_state": {"method": "r²SCAN+rVV10", "program": "dft", "energy_above_hull_meV_per_atom": 49, "magnetic_order": "none"}, "notes_on_the_results": {"notes": ["Without the coupling, neither edge is a threefold level that lies clear of the other bands, so no split-off energy is given.", "The remaining notes are on the crystal's structure and ground state.", "In r²SCAN+rVV10, a gap as narrow as this crystal's is often half the real one, or less."]}, "run_times": {"this_property": ["r²SCAN single point (26 atoms, 12 k-points): 22 s on 4 vCPUs (Intel Xeon).", "r²SCAN single point (26 atoms, 81 k-points): 14 s on 16 vCPUs (Intel Xeon).", "r²SCAN single point with band energies, 2 runs (26 atoms, 40 k-points): 18 s (bands at 18 k-points) and 57 s (bands at 75 k-points) on 16 vCPUs (Intel Xeon).", "r²SCAN+SOC single point with band energies (26 atoms, 24 k-points, with a search for the band edges over many further k-points): 52 s on 16 vCPUs (Intel Xeon).", "Together these used 39 vCPU-minutes."]}}